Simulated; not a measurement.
{"formula": "Ag2In2SiSe6", "space_group": "Cc", "property": "surface energy and band edges", "of": {"face": "(1 1 -1)", "terminations": ["Ag0.5Se (out of AgSe), with InSe at 0.14 Å beneath it as cut", "0.5 Ag (out of AgSe), with AgInSe4 at 2.05 Å beneath it as cut"]}, "method": {"name": "r²SCAN+rVV10 on a slab", "program": "dft"}, "notes": ["The cut shares one plane's atoms unevenly between the two sides, and a face that ends in a whole plane can have very different values.", "The slab's two sides differ, so its energy and stress are their means, and any pair of numbers is in the order of the terminations.", "The slab is bare and stoichiometric. A learned potential (PET-OMat) chose its cut.", "The remaining notes are on the crystal's structure and ground state.", "r²SCAN+rVV10 puts Cu's and Ag's filled d levels too high, so such a compound's gap is typically 0.6 to 1.1 eV too narrow, and can close."], "caution": "Some of these results are doubtful; see the notes after them.", "values": {"mean_surface_energy_J_per_m2": null, "ionisation_energy_eV": null, "electron_affinity_eV": null}, "structure": {"cell": {"a": 12.702, "b": 7.45, "c": 12.642, "beta": 109.45}, "sites": [["Ag", "4a", 0, 0.0918, 0], ["Ag", "4a", 0.2013, 0.2931, 0.6633], ["In", "4a", 0.0198, 0.4047, 0.3087], ["In", "4a", 0.3376, 0.0598, 0.0079], ["Si", "4a", 0.2723, 0.2356, 0.25], ["Se", "4a", 0.0107, 0.2617, 0.494], ["Se", "4a", 0.1962, 0.0058, 0.8043], ["Se", "4a", 0.1976, 0.2674, 0.0619], ["Se", "4a", 0.2285, 0.4796, 0.335], ["Se", "4a", 0.392, 0.2391, 0.6214], ["Se", "4a", 0.4598, 0.2466, 0.2946]], "relaxed_in": "r²SCAN+rVV10", "starting_structure": "a calculated one from the Materials Project", "slab": {"atoms": 132, "thickness_A": 18.1, "surface_cell": {"a": 12.67, "b": 14.73, "gamma": 90.2}}}, "ground_state": {"method": "r²SCAN+rVV10", "program": "dft", "energy_above_hull_meV_per_atom": 0, "magnetic_order": "none"}, "notes_on_the_results": {"notes": ["As cut, the slab has an electric field inside, from a polar cut or from charge that passes between its sides, and it wasn't relaxed. Another termination of this face needn't have one. Such a field tilts a slab's levels, and makes its energy depend on its thickness. So its figures are unreliable, and none is given as a value.", "The cut breaks 4.3 Ag–Se (2.64 to 2.80 Å) and 3.2 In–Se (2.61 to 2.65 Å) bonds per nm², besides 0.5 Ag–Se (3.51 Å) contacts, for the two new faces together."], "on_the_method": {"known_error": "None applies, since it gives no value."}}, "run_times": {"this_property": ["The learned potential PET-OMat, first guess at the structure, which DFT may not use (22 atoms): 9 s on 4 vCPUs (AMD EPYC).", "The learned potential PET-OMat, screening and relaxations of candidate slabs, 5 runs (at most 128 atoms): from 68 s (1 face) to 6.0 min (14 faces) on 16 vCPUs, summing to 13 min.", "r²SCAN+rVV10 single point, 35 runs: from 17 s (22 atoms, 48 k-points) to 15 min (132 atoms, 20 k-points, cell with vacuum) on 16 vCPUs, summing to 1.7 h.", "r²SCAN+rVV10 relaxation in a fixed cell, 3 runs (44 atoms, 6 k-points, cell with vacuum): from 65 s (7 steps) to 91 s (9 steps) on 16 vCPUs (AMD EPYC), summing to 3.7 min.", "r²SCAN+rVV10 single point with band energies, 2 runs (22 atoms, bands at 1 k-point): 14 s (32 k-points) and 14 s (30 k-points) on 16 vCPUs (AMD EPYC).", "HSE06 single point (22 atoms, 30 k-points): 42 s on 32 vCPUs (AMD EPYC).", "Together these used 33 vCPU-hours.", "These runs were for 9 cuts of its faces together."]}}